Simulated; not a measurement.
{"material": "amorphous Ga₀.₇Al₀.₃O₁.₅ on 4H-SiC", "family": "amorphous insulators on GaN and silicon carbide", "design": {"channel": "4H-SiC", "host": "Ga", "guest": "Al", "share": 0.3, "nitrogen": 0}, "what": "one periodic stack of amorphous Ga₀.₇Al₀.₃O₁.₅ and 4H-SiC(0001), with two interfaces", "formula": "Al14Ga32C120H24O81Si120", "method": "Quenched from the melt with the learned potential PET-MAD, and partly relaxed in r²SCAN with the channel's inner planes held. The barriers use this stack's line-up, HSE06 edges for the channel, and dielectric-dependent PBE0 edges for the vibrating glass. The channel is two mirrored halves, whose backs are capped with hydrogen and face each other across a gap.", "check_against_measurements": {"summary": "Barriers for holes were compared with 18 photoemission values from three groups, mostly of simple oxides on GaN. A change of insulator within one group's values was 0.63 eV off, against 1.03 eV for predicting no change, but among the metal oxides alone it was hardly better than predicting no change. Barriers for electrons failed the same check (1.6 eV off, no better than no change), and oxynitrides, the interface's own dipole and the other properties are unchecked.", "properties": {"barrier for holes": {"bar": "missed, with an error in a change of 0.63 eV, where 0.5 was allowed and predicting no change gives 1.03", "least_change_taken_as_resolved": "0.65 eV"}}, "failed": {"barrier for electrons": "an error in a change of 1.63 eV, against a bar of 0.50 and 1.60 for predicting no change"}}, "known_limit": "Against 12 measured cases on GaN and SiC, ten of this method's conduction edges were within about 0.8 eV, as often high as low. MgO's was about 3 eV too low, and that of an oxide of Al and Ti 1.5 eV too high. So a change in the barrier for electrons between insulators was no better than predicting none.", "caveats": ["By our own rule, a cell is partly crystallised if its cations' strongest Bragg peak is over half a perfect crystal's. Glassy ones have 0.15 to 0.4 of it, and some lie between.", "The hybrid's gaps of these glasses can miss those of real films by about 2 eV either way. Silica's is 9.9 eV against a measured 8.9 (Afanas'ev and Stesmans, 2000), and MgO's barriers on GaN are 2.3 eV for holes and 0.1 for electrons, against a measured 1.2 and 2.8 (Supardan and colleagues, 2019)."], "quench_ps": 13.8, "partly_crystallised": false, "strongest_bragg_peak_of_the_cations": 0.351, "barriers_ev": {"electrons": -0.953, "holes": 3.193}, "r2scan_gap_at_one_k_point_ev": 1.42, "largest_force_left_ev_angstrom": 0.067, "structure_from_learned_potential": {"lattice_angstrom": [[9.228, 5.328, 0.0], [-9.228, 5.328, 0.0], [0.0, 0.0, 44.728]], "sites_fractional": [["Si", 0.0042, 0.5076, 0.6125], ["Si", 0.1693, 0.8414, 0.6117], ["Si", 0.0013, 0.0053, 0.6131], ["Si", 0.1697, 0.3417, 0.6132], ["Si", 0.3364, 0.6766, 0.6122], ["Si", 0.3336, 0.1746, 0.613], ["Si", 0.5033, 0.5062, 0.6123], ["Si", 0.6656, 0.8355, 0.6141], ["Si", 0.5003, 0.0054, 0.6128], ["Si", 0.669, 0.3392, 0.6119], ["Si", 0.8387, 0.6724, 0.6131], ["Si", 0.829, 0.1679, 0.6146], ["C", 0.17, 0.6741, 0.5981], ["C", 0.3353, 0.0077, 0.5989], ["C", 0.1676, 0.1737, 0.5987], ["C", 0.336, 0.508, 0.5987], ["C", 0.5022, 0.8395, 0.5986], ["C", 0.5002, 0.3384, 0.5986], ["C", 0.6701, 0.6715, 0.5992], ["C", 0.8323, 0.0024, 0.5999], ["C", 0.6662, 0.1698, 0.5986], ["C", 0.837, 0.5051, 0.5983], ["C", 0.003, 0.8394, 0.5982], ["C", 0.9994, 0.3361, 0.6002], ["Si", 0.1672, 0.6679, 0.5562], ["Si", 0.3337, 0.0015, 0.5565], ["Si", 0.1667, 0.168, 0.5567], ["Si", 0.3337, 0.5014, 0.5565], ["Si", 0.5005, 0.8343, 0.5565], ["Si", 0.4996, 0.334, 0.5565], ["Si", 0.6674, 0.6677, 0.5568], ["Si", 0.8328, 0.0002, 0.5572], ["Si", 0.6666, 0.1668, 0.5566], ["Si", 0.8341, 0.5009, 0.5565], ["Si", 0.0004, 0.8342, 0.5564], ["Si", 0.9994, 0.3332, 0.5572], ["C", 0.1667, 0.5, 0.5424], ["C", 0.3333, 0.8333, 0.5424], ["C", 0.1667, 1.0, 0.5424], ["C", 0.3333, 0.3333, 0.5424], ["C", 0.5, 0.6667, 0.5424], ["C", 0.5, 0.1667, 0.5424], ["C", 0.6667, 0.5, 0.5424], ["C", 0.8333, 0.8333, 0.5424], ["C", 0.6667, 1.0, 0.5424], ["C", 0.8333, 0.3333, 0.5424], ["C", 0.0, 0.6667, 0.5424], ["C", 0.0, 0.1667, 0.5424], ["Si", 0.1667, 0.5, 0.5001], ["Si", 0.3333, 0.8333, 0.5001], ["Si", 0.1667, 1.0, 0.5001], ["Si", 0.3333, 0.3333, 0.5001], ["Si", 0.5, 0.6667, 0.5001], ["Si", 0.5, 0.1667, 0.5001], ["Si", 0.6667, 0.5, 0.5001], ["Si", 0.8333, 0.8333, 0.5001], ["Si", 0.6667, 1.0, 0.5001], ["Si", 0.8333, 0.3333, 0.5001], ["Si", 0.0, 0.6667, 0.5001], ["Si", 0.0, 0.1667, 0.5001], ["C", 0.1667, 0.6667, 0.486], ["C", 0.3333, 0.0, 0.486], ["C", 0.1667, 0.1667, 0.486], ["C", 0.3333, 0.5, 0.486], ["C", 0.5, 0.8333, 0.486], ["C", 0.5, 0.3333, 0.486], ["C", 0.6667, 0.6667, 0.486], ["C", 0.8333, 0.0, 0.486], ["C", 0.6667, 0.1667, 0.486], ["C", 0.8333, 0.5, 0.486], ["C", 0.0, 0.8333, 0.486], ["C", 0.0, 0.3333, 0.486], ["Si", 0.1667, 0.6667, 0.4438], ["Si", 0.3333, 0.0, 0.4438], ["Si", 0.1667, 0.1667, 0.4438], ["Si", 0.3333, 0.5, 0.4438], ["Si", 0.5, 0.8333, 0.4438], ["Si", 0.5, 0.3333, 0.4438], ["Si", 0.6667, 0.6667, 0.4438], ["Si", 0.8333, 0.0, 0.4438], ["Si", 0.6667, 0.1667, 0.4438], ["Si", 0.8333, 0.5, 0.4438], ["Si", 0.0, 0.8333, 0.4438], ["Si", 0.0, 0.3333, 0.4438], ["C", 1.0, 0.5, 0.4299], ["C", 0.1667, 0.8333, 0.4299], ["C", 0.0, 0.0, 0.4299], ["C", 0.1667, 0.3333, 0.4299], ["C", 0.3333, 0.6667, 0.4299], ["C", 0.3333, 0.1667, 0.4299], ["C", 0.5, 0.5, 0.4299], ["C", 0.6667, 0.8333, 0.4299], ["C", 0.5, 1.0, 0.4299], ["C", 0.6667, 0.3333, 0.4299], ["C", 0.8333, 0.6667, 0.4299], ["C", 0.8333, 0.1667, 0.4299], ["Si", 1.0, 0.5, 0.3875], ["Si", 0.1667, 0.8333, 0.3875], ["Si", 0.0, 0.0, 0.3875], ["Si", 0.1667, 0.3333, 0.3875], ["Si", 0.3333, 0.6667, 0.3875], ["Si", 0.3333, 0.1667, 0.3875], ["Si", 0.5, 0.5, 0.3875], ["Si", 0.6667, 0.8333, 0.3875], ["Si", 0.5, 1.0, 0.3875], ["Si", 0.6667, 0.3333, 0.3875], ["Si", 0.8333, 0.6667, 0.3875], ["Si", 0.8333, 0.1667, 0.3875], ["C", 0.1667, 0.6667, 0.3734], ["C", 0.3333, 0.0, 0.3734], ["C", 0.1667, 0.1667, 0.3734], ["C", 0.3333, 0.5, 0.3734], ["C", 0.5, 0.8333, 0.3734], ["C", 0.5, 0.3333, 0.3734], ["C", 0.6667, 0.6667, 0.3734], ["C", 0.8333, 0.0, 0.3734], ["C", 0.6667, 0.1667, 0.3734], ["C", 0.8333, 0.5, 0.3734], ["C", 0.0, 0.8333, 0.3734], ["C", 0.0, 0.3333, 0.3734], ["H", 0.1667, 0.6667, 0.3495], ["H", 0.3333, 0.0, 0.3495], ["H", 0.1667, 0.1667, 0.3495], ["H", 0.3333, 0.5, 0.3495], ["H", 0.5, 0.8333, 0.3495], ["H", 0.5, 0.3333, 0.3495], ["H", 0.6667, 0.6667, 0.3495], ["H", 0.8333, 0.0, 0.3495], ["H", 0.6667, 0.1667, 0.3495], ["H", 0.8333, 0.5, 0.3495], ["H", 0.0, 0.8333, 0.3495], ["H", 0.0, 0.3333, 0.3495], ["Si", 1.0, 0.4952, 0.9981], ["Si", 0.1655, 0.8328, 0.9995], ["Si", 0.0023, 0.0022, 0.0019], ["Si", 0.1718, 0.3335, 1.0], ["Si", 0.3339, 0.6658, 0.9982], ["Si", 0.3309, 0.1644, 0.9999], ["Si", 0.5049, 0.5043, 0.9978], ["Si", 0.6683, 0.8324, 0.9988], ["Si", 0.4994, 0.0003, 0.9992], ["Si", 0.6706, 0.3361, 0.0004], ["Si", 0.838, 0.6682, 0.0014], ["Si", 0.8344, 0.1642, 0.999], ["C", 0.1666, 0.6655, 0.0126], ["C", 0.3328, 0.9993, 0.014], ["C", 0.168, 0.1675, 0.0149], ["C", 0.3369, 0.5009, 0.0132], ["C", 0.5015, 0.8331, 0.0128], ["C", 0.4995, 0.334, 0.0127], ["C", 0.6688, 0.6669, 0.0138], ["C", 0.8329, 0.9986, 0.0139], ["C", 0.6687, 0.1665, 0.0135], ["C", 0.8377, 0.5017, 0.0145], ["C", 0.002, 0.8352, 0.015], ["C", 0.0021, 0.3307, 0.0134], ["Si", 0.1666, 0.6663, 0.0554], ["Si", 0.3333, 0.9998, 0.0561], ["Si", 0.167, 0.1671, 0.0567], ["Si", 0.3342, 0.5003, 0.0557], ["Si", 0.5001, 0.8331, 0.0555], ["Si", 0.4997, 0.3338, 0.0556], ["Si", 0.6664, 0.6664, 0.056], ["Si", 0.8327, 0.9996, 0.0562], ["Si", 0.6671, 0.1665, 0.0558], ["Si", 0.8346, 0.5004, 0.0563], ["Si", 0.0005, 0.8335, 0.0567], ["Si", 0.0003, 0.333, 0.0558], ["C", 0.1667, 0.5, 0.0702], ["C", 0.3333, 0.8333, 0.0702], ["C", 0.1667, 1.0, 0.0702], ["C", 0.3333, 0.3333, 0.0702], ["C", 0.5, 0.6667, 0.0702], ["C", 0.5, 0.1667, 0.0702], ["C", 0.6667, 0.5, 0.0702], ["C", 0.8333, 0.8333, 0.0702], ["C", 0.6667, 1.0, 0.0702], ["C", 0.8333, 0.3333, 0.0702], ["C", 0.0, 0.6667, 0.0702], ["C", 0.0, 0.1667, 0.0702], ["Si", 0.1667, 0.5, 0.1126], ["Si", 0.3333, 0.8333, 0.1126], ["Si", 0.1667, 1.0, 0.1126], ["Si", 0.3333, 0.3333, 0.1126], ["Si", 0.5, 0.6667, 0.1126], ["Si", 0.5, 0.1667, 0.1126], ["Si", 0.6667, 0.5, 0.1126], ["Si", 0.8333, 0.8333, 0.1126], ["Si", 0.6667, 1.0, 0.1126], ["Si", 0.8333, 0.3333, 0.1126], ["Si", 0.0, 0.6667, 0.1126], ["Si", 0.0, 0.1667, 0.1126], ["C", 0.1667, 0.6667, 0.1267], ["C", 0.3333, 0.0, 0.1267], ["C", 0.1667, 0.1667, 0.1267], ["C", 0.3333, 0.5, 0.1267], ["C", 0.5, 0.8333, 0.1267], ["C", 0.5, 0.3333, 0.1267], ["C", 0.6667, 0.6667, 0.1267], ["C", 0.8333, 0.0, 0.1267], ["C", 0.6667, 0.1667, 0.1267], ["C", 0.8333, 0.5, 0.1267], ["C", 0.0, 0.8333, 0.1267], ["C", 0.0, 0.3333, 0.1267], ["Si", 0.1667, 0.6667, 0.1689], ["Si", 0.3333, 0.0, 0.1689], ["Si", 0.1667, 0.1667, 0.1689], ["Si", 0.3333, 0.5, 0.1689], ["Si", 0.5, 0.8333, 0.1689], ["Si", 0.5, 0.3333, 0.1689], ["Si", 0.6667, 0.6667, 0.1689], ["Si", 0.8333, 0.0, 0.1689], ["Si", 0.6667, 0.1667, 0.1689], ["Si", 0.8333, 0.5, 0.1689], ["Si", 0.0, 0.8333, 0.1689], ["Si", 0.0, 0.3333, 0.1689], ["C", 1.0, 0.5, 0.1828], ["C", 0.1667, 0.8333, 0.1828], ["C", 0.0, 0.0, 0.1828], ["C", 0.1667, 0.3333, 0.1828], ["C", 0.3333, 0.6667, 0.1828], ["C", 0.3333, 0.1667, 0.1828], ["C", 0.5, 0.5, 0.1828], ["C", 0.6667, 0.8333, 0.1828], ["C", 0.5, 1.0, 0.1828], ["C", 0.6667, 0.3333, 0.1828], ["C", 0.8333, 0.6667, 0.1828], ["C", 0.8333, 0.1667, 0.1828], ["Si", 1.0, 0.5, 0.2252], ["Si", 0.1667, 0.8333, 0.2252], ["Si", 0.0, 0.0, 0.2252], ["Si", 0.1667, 0.3333, 0.2252], ["Si", 0.3333, 0.6667, 0.2252], ["Si", 0.3333, 0.1667, 0.2252], ["Si", 0.5, 0.5, 0.2252], ["Si", 0.6667, 0.8333, 0.2252], ["Si", 0.5, 1.0, 0.2252], ["Si", 0.6667, 0.3333, 0.2252], ["Si", 0.8333, 0.6667, 0.2252], ["Si", 0.8333, 0.1667, 0.2252], ["C", 0.1667, 0.6667, 0.2393], ["C", 0.3333, 0.0, 0.2393], ["C", 0.1667, 0.1667, 0.2393], ["C", 0.3333, 0.5, 0.2393], ["C", 0.5, 0.8333, 0.2393], ["C", 0.5, 0.3333, 0.2393], ["C", 0.6667, 0.6667, 0.2393], ["C", 0.8333, 0.0, 0.2393], ["C", 0.6667, 0.1667, 0.2393], ["C", 0.8333, 0.5, 0.2393], ["C", 0.0, 0.8333, 0.2393], ["C", 0.0, 0.3333, 0.2393], ["H", 0.1667, 0.6667, 0.2632], ["H", 0.3333, 0.0, 0.2632], ["H", 0.1667, 0.1667, 0.2632], ["H", 0.3333, 0.5, 0.2632], ["H", 0.5, 0.8333, 0.2632], ["H", 0.5, 0.3333, 0.2632], ["H", 0.6667, 0.6667, 0.2632], ["H", 0.8333, 0.0, 0.2632], ["H", 0.6667, 0.1667, 0.2632], ["H", 0.8333, 0.5, 0.2632], ["H", 0.0, 0.8333, 0.2632], ["H", 0.0, 0.3333, 0.2632], ["O", 0.0801, 0.7655, 0.8632], ["Ga", 0.8102, 0.9876, 0.933], ["Ga", 0.6651, 0.0522, 0.6779], ["Ga", 0.1518, 0.8552, 0.7294], ["Al", 0.9994, 0.8514, 0.9441], ["O", 0.6379, 0.1931, 0.7015], ["O", 0.8513, 0.7814, 0.8073], ["O", 0.3315, 0.864, 0.752], ["O", 0.8209, 0.3999, 0.7516], ["O", 0.0295, 0.5325, 0.6487], ["O", 0.1988, 0.3662, 0.798], ["O", 0.4436, 0.7646, 0.8598], ["O", 0.8692, 0.9013, 0.7515], ["Al", 0.4451, 0.8237, 0.8232], ["Al", 0.5294, 0.6664, 0.6732], ["O", 0.3503, 0.2177, 0.8067], ["Ga", 0.5345, 0.5902, 0.7387], ["O", 0.7034, 0.5277, 0.914], ["Ga", 0.6677, 0.7384, 0.8204], ["Ga", 0.6892, 0.3808, 0.6856], ["O", 0.145, 0.9823, 0.919], ["Ga", 0.399, 0.4049, 0.7952], ["O", 0.4732, 0.7238, 0.7511], ["O", 0.3314, 0.6556, 0.9621], ["O", 0.3235, 0.1808, 0.65], ["O", 0.8294, 0.0326, 0.7019], ["O", 0.8022, 0.3007, 0.9117], ["Ga", 0.2001, 0.1249, 0.8357], ["O", 0.6665, 0.6961, 0.8616], ["O", 0.1174, 0.9545, 0.8143], ["Al", 0.9888, 0.9374, 0.785], ["Al", 0.69, 0.5503, 0.8747], ["Al", 0.5098, 0.8972, 0.7387], ["O", 0.5004, 0.4297, 0.87], ["O", 0.6433, 0.8208, 0.6506], ["Ga", 0.47, 0.8231, 0.9004], ["O", 0.4892, 0.9937, 0.6499], ["O", 0.9315, 0.0736, 0.7971], ["O", 0.1549, 0.9806, 0.7601], ["Ga", 0.2018, 0.9143, 0.8857], ["Ga", 0.2869, 0.6819, 0.7661], ["O", 0.0123, 0.009, 0.9645], ["Al", 0.3367, 0.8558, 0.6741], ["O", 0.8489, 0.6883, 0.9644], ["O", 0.2939, 0.0941, 0.866], ["O", 0.6843, 0.3538, 0.9653], ["Ga", 0.3135, 0.5133, 0.9369], ["Ga", 0.9877, 0.4987, 0.7258], ["Al", 0.6793, 0.3558, 0.928], ["O", 0.4753, 0.1614, 0.7557], ["O", 0.8116, 0.1587, 0.6508], ["O", 0.8403, 0.8281, 0.9214], ["O", 0.1873, 0.3265, 0.9627], ["Ga", 0.8377, 0.5816, 0.766], ["O", 0.4881, 0.5637, 0.8184], ["O", 0.4877, 0.0003, 0.9633], ["O", 0.1791, 0.8509, 0.6493], ["Ga", 0.3454, 0.3531, 0.6757], ["Ga", 0.3207, 0.0444, 0.7851], ["O", 0.6588, 0.9847, 0.907], ["O", 0.2653, 0.4662, 0.8597], ["Ga", 0.3596, 0.0245, 0.9406], ["O", 0.8535, 0.6766, 0.649], ["O", 0.6517, 0.7018, 0.7051], ["O", 0.8078, 0.5296, 0.8504], ["O", 0.145, 0.5134, 0.7513], ["Ga", 0.9644, 0.325, 0.9366], ["O", 0.5017, 0.5125, 0.6494], ["Ga", 0.67, 0.2294, 0.7639], ["Ga", 0.187, 0.4902, 0.8257], ["Ga", 0.1462, 0.3098, 0.8875], ["Al", 0.6943, 0.666, 0.9411], ["O", 0.5003, 0.3458, 0.6994], ["O", 0.4346, 0.9874, 0.8127], ["O", 0.6654, 0.3386, 0.6472], ["O", 0.0133, 0.8593, 0.6987], ["O", 0.0118, 0.6765, 0.7445], ["O", 0.1763, 0.7029, 0.6945], ["Ga", 0.5941, 0.1352, 0.8323], ["Ga", 0.8488, 0.0622, 0.759], ["O", 0.0364, 0.3902, 0.6984], ["Ga", 0.9974, 0.6747, 0.6719], ["O", 0.5006, 0.2089, 0.9202], ["O", 0.2979, 0.9936, 0.6991], ["O", 0.9835, 0.3785, 0.8291], ["O", 0.3393, 0.6917, 0.6501], ["Al", 0.4595, 0.5861, 0.8662], ["O", 0.0083, 0.0081, 0.6491], ["O", 0.6713, 0.0546, 0.7547], ["O", 0.1369, 0.4409, 0.9138], ["O", 0.703, 0.2809, 0.8051], ["O", 0.5216, 0.5304, 0.9607], ["O", 0.3051, 0.1484, 0.9632], ["O", 0.5015, 0.8945, 0.6992], ["O", 0.8643, 0.5263, 0.6978], ["Ga", 0.1868, 0.5258, 0.6737], ["O", 0.0178, 0.219, 0.7442], ["O", 0.9912, 0.4733, 0.9623], ["O", 0.1786, 0.1944, 0.6959], ["O", 0.941, 0.5916, 0.8013], ["O", 0.5824, 0.1965, 0.8687], ["O", 0.3648, 0.4217, 0.7537], ["O", 0.2787, 0.2829, 0.9101], ["Al", 0.8526, 0.4351, 0.8238], ["O", 0.1878, 0.3659, 0.6499], ["Ga", 0.9643, 0.7309, 0.8318], ["Ga", 0.9272, 0.175, 0.8306], ["Al", 0.1589, 0.1593, 0.9394], ["Ga", 0.4214, 0.2542, 0.8889], ["O", 0.6584, 0.5596, 0.7629], ["Al", 0.7014, 0.1495, 0.8879], ["Ga", 0.0109, 0.2056, 0.701], ["O", 0.1511, 0.8422, 0.963], ["O", 0.8405, 0.1535, 0.962], ["O", 0.2805, 0.675, 0.8075], ["O", 0.9921, 0.1578, 0.9178], ["O", 0.6811, 0.8289, 0.9617], ["O", 0.3647, 0.5342, 0.6932], ["Al", 0.1747, 0.3678, 0.7588], ["Ga", 0.4537, 0.1643, 0.7139], ["O", 0.3466, 0.8999, 0.907], ["Ga", 0.1565, 0.0284, 0.6736], ["Ga", 0.8413, 0.8611, 0.7096], ["O", 0.0756, 0.1795, 0.8533], ["O", 0.6115, 0.8646, 0.8082], ["O", 0.7569, 0.1213, 0.8504], ["O", 0.4556, 0.6383, 0.9075]]}, "structure_after_r2scan": {"lattice_angstrom": [[9.228, 5.328, 0.0], [-9.228, 5.328, 0.0], [0.0, 0.0, 44.728]], "sites_fractional": [["Si", 0.0024, 0.5039, 0.6124], ["Si", 0.1677, 0.8378, 0.6116], ["Si", 0.9998, 0.0017, 0.6133], ["Si", 0.1681, 0.3375, 0.6128], ["Si", 0.3346, 0.6724, 0.6121], ["Si", 0.3326, 0.1709, 0.6127], ["Si", 0.5018, 0.5025, 0.6121], ["Si", 0.6637, 0.832, 0.6141], ["Si", 0.4984, 0.0018, 0.6126], ["Si", 0.6674, 0.3356, 0.6119], ["Si", 0.8367, 0.6687, 0.6132], ["Si", 0.8278, 0.1643, 0.6149], ["C", 0.1685, 0.6708, 0.5982], ["C", 0.3339, 0.0043, 0.5989], ["C", 0.1661, 0.17, 0.5988], ["C", 0.3346, 0.5046, 0.5988], ["C", 0.5006, 0.8363, 0.5987], ["C", 0.4994, 0.3354, 0.5986], ["C", 0.6687, 0.6687, 0.5994], ["C", 0.8312, 0.9995, 0.6002], ["C", 0.6653, 0.1668, 0.5989], ["C", 0.8353, 0.5019, 0.5985], ["C", 0.0012, 0.8361, 0.5985], ["C", 0.998, 0.3329, 0.6004], ["Si", 0.167, 0.6675, 0.5561], ["Si", 0.3335, 0.001, 0.5564], ["Si", 0.1664, 0.1673, 0.5566], ["Si", 0.3335, 0.5009, 0.5564], ["Si", 0.5003, 0.8338, 0.5564], ["Si", 0.4995, 0.3335, 0.5564], ["Si", 0.6673, 0.6672, 0.5568], ["Si", 0.8326, 0.9996, 0.5572], ["Si", 0.6665, 0.1662, 0.5567], ["Si", 0.8339, 0.5004, 0.5565], ["Si", 0.0001, 0.8336, 0.5565], ["Si", 0.999, 0.3325, 0.5571], ["C", 0.1667, 0.5, 0.5424], ["C", 0.3333, 0.8333, 0.5424], ["C", 0.1667, 1.0, 0.5424], ["C", 0.3333, 0.3333, 0.5424], ["C", 0.5, 0.6667, 0.5424], ["C", 0.5, 0.1667, 0.5424], ["C", 0.6667, 0.5, 0.5424], ["C", 0.8333, 0.8333, 0.5424], ["C", 0.6667, 1.0, 0.5424], ["C", 0.8333, 0.3333, 0.5424], ["C", 0.0, 0.6667, 0.5424], ["C", 0.0, 0.1667, 0.5424], ["Si", 0.1667, 0.5, 0.5001], ["Si", 0.3333, 0.8333, 0.5001], ["Si", 0.1667, 1.0, 0.5001], ["Si", 0.3333, 0.3333, 0.5001], ["Si", 0.5, 0.6667, 0.5001], ["Si", 0.5, 0.1667, 0.5001], ["Si", 0.6667, 0.5, 0.5001], ["Si", 0.8333, 0.8333, 0.5001], ["Si", 0.6667, 1.0, 0.5001], ["Si", 0.8333, 0.3333, 0.5001], ["Si", 0.0, 0.6667, 0.5001], ["Si", 0.0, 0.1667, 0.5001], ["C", 0.1667, 0.6667, 0.486], ["C", 0.3333, 0.0, 0.486], ["C", 0.1667, 0.1667, 0.486], ["C", 0.3333, 0.5, 0.486], ["C", 0.5, 0.8333, 0.486], ["C", 0.5, 0.3333, 0.486], ["C", 0.6667, 0.6667, 0.486], ["C", 0.8333, 0.0, 0.486], ["C", 0.6667, 0.1667, 0.486], ["C", 0.8333, 0.5, 0.486], ["C", 0.0, 0.8333, 0.486], ["C", 0.0, 0.3333, 0.486], ["Si", 0.1667, 0.6667, 0.4438], ["Si", 0.3333, 0.0, 0.4438], ["Si", 0.1667, 0.1667, 0.4438], ["Si", 0.3333, 0.5, 0.4438], ["Si", 0.5, 0.8333, 0.4438], ["Si", 0.5, 0.3333, 0.4438], ["Si", 0.6667, 0.6667, 0.4438], ["Si", 0.8333, 0.0, 0.4438], ["Si", 0.6667, 0.1667, 0.4438], ["Si", 0.8333, 0.5, 0.4438], ["Si", 0.0, 0.8333, 0.4438], ["Si", 0.0, 0.3333, 0.4438], ["C", 1.0, 0.5, 0.4299], ["C", 0.1667, 0.8333, 0.4299], ["C", 0.0, 0.0, 0.4299], ["C", 0.1667, 0.3333, 0.4299], ["C", 0.3333, 0.6667, 0.4299], ["C", 0.3333, 0.1667, 0.4299], ["C", 0.5, 0.5, 0.4299], ["C", 0.6667, 0.8333, 0.4299], ["C", 0.5, 1.0, 0.4299], ["C", 0.6667, 0.3333, 0.4299], ["C", 0.8333, 0.6667, 0.4299], ["C", 0.8333, 0.1667, 0.4299], ["Si", 1.0, 0.5, 0.3875], ["Si", 0.1667, 0.8333, 0.3875], ["Si", 0.0, 0.0, 0.3875], ["Si", 0.1667, 0.3333, 0.3875], ["Si", 0.3333, 0.6667, 0.3875], ["Si", 0.3333, 0.1667, 0.3875], ["Si", 0.5, 0.5, 0.3875], ["Si", 0.6667, 0.8333, 0.3875], ["Si", 0.5, 1.0, 0.3875], ["Si", 0.6667, 0.3333, 0.3875], ["Si", 0.8333, 0.6667, 0.3875], ["Si", 0.8333, 0.1667, 0.3875], ["C", 0.1667, 0.6667, 0.3734], ["C", 0.3333, 0.0, 0.3734], ["C", 0.1667, 0.1667, 0.3734], ["C", 0.3333, 0.5, 0.3734], ["C", 0.5, 0.8333, 0.3734], ["C", 0.5, 0.3333, 0.3734], ["C", 0.6667, 0.6667, 0.3734], ["C", 0.8333, 0.0, 0.3734], ["C", 0.6667, 0.1667, 0.3734], ["C", 0.8333, 0.5, 0.3734], ["C", 0.0, 0.8333, 0.3734], ["C", 0.0, 0.3333, 0.3734], ["H", 0.1667, 0.6667, 0.3495], ["H", 0.3333, 0.0, 0.3495], ["H", 0.1667, 0.1667, 0.3495], ["H", 0.3333, 0.5, 0.3495], ["H", 0.5, 0.8333, 0.3495], ["H", 0.5, 0.3333, 0.3495], ["H", 0.6667, 0.6667, 0.3495], ["H", 0.8333, 0.0, 0.3495], ["H", 0.6667, 0.1667, 0.3495], ["H", 0.8333, 0.5, 0.3495], ["H", 0.0, 0.8333, 0.3495], ["H", 0.0, 0.3333, 0.3495], ["Si", 0.9971, 0.492, 0.9984], ["Si", 0.1638, 0.8299, 0.0002], ["Si", 0.9994, 0.9988, 0.0022], ["Si", 0.1694, 0.3309, 0.0001], ["Si", 0.3311, 0.6624, 0.9982], ["Si", 0.3282, 0.1616, 0.0001], ["Si", 0.5047, 0.5017, 0.9983], ["Si", 0.6664, 0.8297, 0.9992], ["Si", 0.4963, 0.9972, 0.9992], ["Si", 0.6674, 0.332, 0.0003], ["Si", 0.8358, 0.6648, 0.002], ["Si", 0.8315, 0.1611, 0.9995], ["C", 0.1644, 0.6625, 0.0127], ["C", 0.3309, 0.9971, 0.0142], ["C", 0.1655, 0.1651, 0.0148], ["C", 0.3353, 0.4984, 0.013], ["C", 0.499, 0.8303, 0.0125], ["C", 0.4976, 0.3307, 0.0127], ["C", 0.668, 0.6653, 0.0142], ["C", 0.8312, 0.9963, 0.014], ["C", 0.6659, 0.1634, 0.0134], ["C", 0.8347, 0.4979, 0.0143], ["C", 0.0001, 0.8325, 0.0151], ["C", 0.0002, 0.3284, 0.0133], ["Si", 0.1661, 0.6657, 0.0555], ["Si", 0.333, 0.9995, 0.0562], ["Si", 0.1666, 0.1667, 0.0567], ["Si", 0.3339, 0.4998, 0.0557], ["Si", 0.4997, 0.8326, 0.0555], ["Si", 0.4992, 0.333, 0.0556], ["Si", 0.6664, 0.6663, 0.0562], ["Si", 0.8324, 0.9992, 0.0563], ["Si", 0.6665, 0.1659, 0.0558], ["Si", 0.834, 0.4997, 0.0563], ["Si", 0.0002, 0.8332, 0.0569], ["Si", 1.0, 0.3325, 0.0558], ["C", 0.1667, 0.5, 0.0702], ["C", 0.3333, 0.8333, 0.0702], ["C", 0.1667, 1.0, 0.0702], ["C", 0.3333, 0.3333, 0.0702], ["C", 0.5, 0.6667, 0.0702], ["C", 0.5, 0.1667, 0.0702], ["C", 0.6667, 0.5, 0.0702], ["C", 0.8333, 0.8333, 0.0702], ["C", 0.6667, 1.0, 0.0702], ["C", 0.8333, 0.3333, 0.0702], ["C", 0.0, 0.6667, 0.0702], ["C", 0.0, 0.1667, 0.0702], ["Si", 0.1667, 0.5, 0.1126], ["Si", 0.3333, 0.8333, 0.1126], ["Si", 0.1667, 1.0, 0.1126], ["Si", 0.3333, 0.3333, 0.1126], ["Si", 0.5, 0.6667, 0.1126], ["Si", 0.5, 0.1667, 0.1126], ["Si", 0.6667, 0.5, 0.1126], ["Si", 0.8333, 0.8333, 0.1126], ["Si", 0.6667, 1.0, 0.1126], ["Si", 0.8333, 0.3333, 0.1126], ["Si", 0.0, 0.6667, 0.1126], ["Si", 0.0, 0.1667, 0.1126], ["C", 0.1667, 0.6667, 0.1267], ["C", 0.3333, 0.0, 0.1267], ["C", 0.1667, 0.1667, 0.1267], ["C", 0.3333, 0.5, 0.1267], ["C", 0.5, 0.8333, 0.1267], ["C", 0.5, 0.3333, 0.1267], ["C", 0.6667, 0.6667, 0.1267], ["C", 0.8333, 0.0, 0.1267], ["C", 0.6667, 0.1667, 0.1267], ["C", 0.8333, 0.5, 0.1267], ["C", 0.0, 0.8333, 0.1267], ["C", 0.0, 0.3333, 0.1267], ["Si", 0.1667, 0.6667, 0.1689], ["Si", 0.3333, 0.0, 0.1689], ["Si", 0.1667, 0.1667, 0.1689], ["Si", 0.3333, 0.5, 0.1689], ["Si", 0.5, 0.8333, 0.1689], ["Si", 0.5, 0.3333, 0.1689], ["Si", 0.6667, 0.6667, 0.1689], ["Si", 0.8333, 0.0, 0.1689], ["Si", 0.6667, 0.1667, 0.1689], ["Si", 0.8333, 0.5, 0.1689], ["Si", 0.0, 0.8333, 0.1689], ["Si", 0.0, 0.3333, 0.1689], ["C", 1.0, 0.5, 0.1828], ["C", 0.1667, 0.8333, 0.1828], ["C", 0.0, 0.0, 0.1828], ["C", 0.1667, 0.3333, 0.1828], ["C", 0.3333, 0.6667, 0.1828], ["C", 0.3333, 0.1667, 0.1828], ["C", 0.5, 0.5, 0.1828], ["C", 0.6667, 0.8333, 0.1828], ["C", 0.5, 1.0, 0.1828], ["C", 0.6667, 0.3333, 0.1828], ["C", 0.8333, 0.6667, 0.1828], ["C", 0.8333, 0.1667, 0.1828], ["Si", 1.0, 0.5, 0.2252], ["Si", 0.1667, 0.8333, 0.2252], ["Si", 0.0, 0.0, 0.2252], ["Si", 0.1667, 0.3333, 0.2252], ["Si", 0.3333, 0.6667, 0.2252], ["Si", 0.3333, 0.1667, 0.2252], ["Si", 0.5, 0.5, 0.2252], ["Si", 0.6667, 0.8333, 0.2252], ["Si", 0.5, 1.0, 0.2252], ["Si", 0.6667, 0.3333, 0.2252], ["Si", 0.8333, 0.6667, 0.2252], ["Si", 0.8333, 0.1667, 0.2252], ["C", 0.1667, 0.6667, 0.2393], ["C", 0.3333, 0.0, 0.2393], ["C", 0.1667, 0.1667, 0.2393], ["C", 0.3333, 0.5, 0.2393], ["C", 0.5, 0.8333, 0.2393], ["C", 0.5, 0.3333, 0.2393], ["C", 0.6667, 0.6667, 0.2393], ["C", 0.8333, 0.0, 0.2393], ["C", 0.6667, 0.1667, 0.2393], ["C", 0.8333, 0.5, 0.2393], ["C", 0.0, 0.8333, 0.2393], ["C", 0.0, 0.3333, 0.2393], ["H", 0.1667, 0.6667, 0.2632], ["H", 0.3333, 0.0, 0.2632], ["H", 0.1667, 0.1667, 0.2632], ["H", 0.3333, 0.5, 0.2632], ["H", 0.5, 0.8333, 0.2632], ["H", 0.5, 0.3333, 0.2632], ["H", 0.6667, 0.6667, 0.2632], ["H", 0.8333, 0.0, 0.2632], ["H", 0.6667, 0.1667, 0.2632], ["H", 0.8333, 0.5, 0.2632], ["H", 0.0, 0.8333, 0.2632], ["H", 0.0, 0.3333, 0.2632], ["O", 0.054, 0.7433, 0.8648], ["Ga", 0.8004, 0.9729, 0.933], ["Ga", 0.6572, 0.0381, 0.6767], ["Ga", 0.1448, 0.8349, 0.7288], ["Al", 0.9933, 0.8425, 0.9445], ["O", 0.6326, 0.1805, 0.7014], ["O", 0.8282, 0.7552, 0.8068], ["O", 0.3261, 0.8461, 0.7519], ["O", 0.8165, 0.3803, 0.7518], ["O", 0.0271, 0.5262, 0.649], ["O", 0.1842, 0.3432, 0.7969], ["O", 0.4233, 0.7434, 0.86], ["O", 0.8606, 0.8812, 0.7504], ["Al", 0.4254, 0.8008, 0.8233], ["Al", 0.523, 0.6587, 0.6726], ["O", 0.3289, 0.1886, 0.8058], ["Ga", 0.5236, 0.5679, 0.737], ["O", 0.6906, 0.5117, 0.9139], ["Ga", 0.6466, 0.7133, 0.8201], ["Ga", 0.6846, 0.369, 0.6856], ["O", 0.1379, 0.9686, 0.9192], ["Ga", 0.3824, 0.3781, 0.7945], ["O", 0.4655, 0.7038, 0.7505], ["O", 0.324, 0.6499, 0.9619], ["O", 0.3226, 0.1742, 0.65], ["O", 0.8234, 0.0169, 0.7022], ["O", 0.7815, 0.2806, 0.9116], ["Ga", 0.1792, 0.0976, 0.8351], ["O", 0.6439, 0.6726, 0.8616], ["O", 0.0873, 0.9235, 0.8156], ["Al", 0.9696, 0.9122, 0.7849], ["Al", 0.6721, 0.5293, 0.8745], ["Al", 0.5025, 0.8776, 0.7381], ["O", 0.4825, 0.4086, 0.8703], ["O", 0.639, 0.816, 0.6508], ["Ga", 0.4533, 0.8041, 0.9004], ["O", 0.4853, 0.9871, 0.65], ["O", 0.9159, 0.0527, 0.7956], ["O", 0.1435, 0.9537, 0.7611], ["Ga", 0.1859, 0.8932, 0.8858], ["Ga", 0.2805, 0.6625, 0.7658], ["O", 0.0063, 0.001, 0.9645], ["Al", 0.3319, 0.8462, 0.6737], ["O", 0.848, 0.6818, 0.9648], ["O", 0.2749, 0.0717, 0.8657], ["O", 0.6795, 0.3434, 0.965], ["Ga", 0.2826, 0.5018, 0.9367], ["Ga", 0.9807, 0.4813, 0.7256], ["Al", 0.659, 0.3372, 0.9279], ["O", 0.4685, 0.1459, 0.7552], ["O", 0.8103, 0.1513, 0.6515], ["O", 0.833, 0.8144, 0.9215], ["O", 0.1821, 0.3217, 0.9624], ["Ga", 0.8292, 0.5618, 0.7653], ["O", 0.4716, 0.537, 0.8173], ["O", 0.48, 0.9945, 0.9632], ["O", 0.177, 0.8458, 0.6494], ["Ga", 0.3424, 0.3429, 0.6748], ["Ga", 0.3156, 0.0252, 0.7834], ["O", 0.6438, 0.9642, 0.907], ["O", 0.2458, 0.443, 0.8595], ["Ga", 0.3395, 0.0038, 0.9417], ["O", 0.8491, 0.6698, 0.6493], ["O", 0.6443, 0.6883, 0.7043], ["O", 0.7869, 0.5046, 0.8501], ["O", 0.1384, 0.4956, 0.7506], ["Ga", 0.9427, 0.3152, 0.9371], ["O", 0.4978, 0.5056, 0.6493], ["Ga", 0.6629, 0.21, 0.763], ["Ga", 0.1704, 0.4646, 0.8248], ["Ga", 0.1221, 0.2845, 0.8875], ["Al", 0.6918, 0.6529, 0.9419], ["O", 0.4965, 0.3361, 0.6996], ["O", 0.4171, 0.9652, 0.8125], ["O", 0.6619, 0.3309, 0.6473], ["O", 0.0083, 0.8444, 0.6985], ["O", 0.0057, 0.6574, 0.7448], ["O", 0.1711, 0.6966, 0.695], ["Ga", 0.5805, 0.1126, 0.8317], ["Ga", 0.8415, 0.0438, 0.7563], ["O", 0.0324, 0.3771, 0.6979], ["Ga", 0.9911, 0.6644, 0.6718], ["O", 0.4821, 0.1914, 0.92], ["O", 0.2937, 0.9833, 0.6992], ["O", 0.9667, 0.3559, 0.8282], ["O", 0.3357, 0.6835, 0.6505], ["Al", 0.4384, 0.5632, 0.8671], ["O", 0.0063, 0.0022, 0.6495], ["O", 0.662, 0.0345, 0.7543], ["O", 0.111, 0.4204, 0.9129], ["O", 0.6885, 0.259, 0.8045], ["O", 0.5278, 0.5258, 0.9618], ["O", 0.2966, 0.1409, 0.9634], ["O", 0.4951, 0.8797, 0.6986], ["O", 0.8597, 0.5132, 0.6979], ["Ga", 0.1811, 0.5133, 0.6729], ["O", 0.0104, 0.2016, 0.7426], ["O", 0.989, 0.4696, 0.9624], ["O", 0.1754, 0.1831, 0.6955], ["O", 0.926, 0.5726, 0.8015], ["O", 0.5616, 0.1668, 0.8684], ["O", 0.3549, 0.4008, 0.7531], ["O", 0.2596, 0.2639, 0.9093], ["Al", 0.8365, 0.4148, 0.8236], ["O", 0.1849, 0.3575, 0.6498], ["Ga", 0.9497, 0.7141, 0.8315], ["Ga", 0.91, 0.1513, 0.8294], ["Al", 0.1505, 0.1505, 0.9402], ["Ga", 0.3997, 0.2322, 0.8888], ["O", 0.6509, 0.5383, 0.7603], ["Al", 0.6846, 0.1279, 0.8878], ["Ga", 0.0049, 0.1904, 0.699], ["O", 0.1502, 0.8384, 0.9634], ["O", 0.8355, 0.1482, 0.9623], ["O", 0.2648, 0.6512, 0.8071], ["O", 0.9781, 0.139, 0.9174], ["O", 0.6798, 0.824, 0.9621], ["O", 0.3605, 0.5232, 0.6933], ["Al", 0.166, 0.3488, 0.7575], ["Ga", 0.4489, 0.1533, 0.7134], ["O", 0.3298, 0.879, 0.9074], ["Ga", 0.1553, 0.0176, 0.6729], ["Ga", 0.8348, 0.8433, 0.7085], ["O", 0.0576, 0.1571, 0.8524], ["O", 0.5918, 0.8417, 0.8088], ["O", 0.743, 0.1008, 0.8502], ["O", 0.4284, 0.6157, 0.9075]]}, "definitions": "The barrier for holes is the channel's valence edge less the insulator's, and that for electrons is the insulator's conduction edge less the channel's. By our own rule, the glass's valence edge passes over one filled level for every 20 anions, which in oxides usually puts it 0.2 to 0.7 eV under the highest, and with nitrogen can put it further. Its conduction edge passes over up to as many empty levels that are spread over fewer than ten atoms.", "run_times": ["r²SCAN and HSE06 on the channel's crystal (8 atoms): 8 s on 16 vCPUs (Intel Xeon).", "melt, quench and vibrations of the glass with PET-MAD, 6 runs (125 atoms): 1,262 to 3,240 s each on 4 vCPUs (AMD EPYC, Intel Xeon).", "r²SCAN relaxation of the glass in the DFT code, 6 runs (125 atoms): 113 to 561 s each on 16 vCPUs (AMD EPYC, Intel Xeon).", "levels of the glass in the DFT code, once with HSE06 and twice with dielectric-dependent PBE0, 6 runs (125 atoms): 274 to 1,217 s each on 16 vCPUs (AMD EPYC, Intel Xeon).", "melt and quench of the insulator on the channel with PET-MAD, 10 runs (295 atoms): 711 to 2,406 s each on 16 vCPUs (AMD EPYC, Intel Xeon).", "r²SCAN relaxation of the stack in the DFT code, 10 runs (391 atoms): 195 to 609 s each on 16 vCPUs (AMD EPYC, Intel Xeon)."]}